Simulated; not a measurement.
{"property": "binding of a point defect to a dislocation", "host": "Si", "host_structure": "diamond-cubic", "dislocation": "90° Shockley partial", "burgers_vector": "1/6⟨112⟩, 2.22 Å long", "line": "⟨110⟩", "glide_plane": "{111}", "form": "glide set, with the single-period reconstruction, which in r²SCAN lies 0.06 eV/Å above the lowest form found", "defect": "Mo in place of Si", "series": ["Substitutes for Si, and its vacancy, at the 90° Shockley partial (single period) in Si, by defect", "Mo in place of Si at the dislocations of Si, by dislocation", "Substitutional Mo at the 90° Shockley partial (single period) in diamond-cubic elements, by host"], "definition": "The defect's energy in the perfect crystal less that at its best place found at the core, each over the same cell without it, so that a positive value means attraction. The defect is defined by the atoms added and removed, and may take any shape. The main value has the Fermi level at the middle of each method's own gap, and on each side the charge that HSE06 makes stable there, among those found. The cores' own bands keep their filling.", "cell": "A periodic cell of 576 atoms, 15.4 Å long along the line, has two straight dislocations of opposite sign, joined by a ribbon of intrinsic stacking fault. Each lies 19 Å from the nearest other, and the cell was strained to cancel its mean stress, except along the line. One dislocation takes the defect.", "method": "Plane-wave PAW DFT in our DFT code, at 0 K, with no vibrations or spin–orbit coupling. Every run has a cutoff of 330 eV (the middle of its fade, and below the program's default for many elements) and Gaussian smearing of 0.01 eV. r²SCAN relaxed the structures, at its own lattice. The values in HSE06 and a dielectric-dependent r²SCAN hybrid (8.5% exact exchange, which is 1/ε∞ in r²SCAN) are single points on those. Each supercell's energy follows our DFT code's search for lower electronic states, magnetic ones included. The reference is a perfect supercell of 576 atoms with the same length along the line. Forces are under 0.02 eV/Å, at the k-point (¼, ¼, ¼). Charged cells have Kumagai and Oba's correction, with r²SCAN's static permittivity (a mean of 11.7), and the two cells are aligned by the potential at the atoms farthest from the cores. A charge counts only where our own test finds its carriers bound to the defect, and not spread through the cell or along a core. A carrier that only a hybrid's own relaxation would trap is missed.", "search": "At the core the learned potential PET-MAD made 64 relaxations, from unlike sites and from random leaps. At each charge of the main search another learned potential relaxed 44 starts. DFT relaxed 20 structures: the lowest of those and some sites picked for their strain or bonding, and at other charges its own lowest and some with a bond opened. The perfect crystal was searched likewise, with 11 in DFT. At the charge 0 at the core, HSE06 was also run on a structure of higher spin (6 Si at 2.48–2.78 Å, 0.5 Å from the core's middle), which in r²SCAN has 2 μB and lies 0.00 eV above the best. Each hybrid that ran at that charge takes the lower of the two, which in HSE06 and the dielectric-dependent r²SCAN hybrid is that structure.", "known_errors": "This kind of calculation missed its small check against measurements. In Si, r²SCAN binds neutral O 44% and neutral B 90% more strongly than measured, and neutral Au 53% more weakly, though measurements average over sites. A weaker check of sites, mostly against images of nitride alloys, passed with 9 of 10: in eight cases in GaN, AlN and diamond (four from one experiment) r²SCAN puts the solute on the observed side of the core, as its size alone would, and in GaN it picks the dislocation that gathers more Al, but not the one that gathers more Mg. Binding energies in other hosts, and the charge levels, are unchecked. In 15 repeats, a cell with 1.8 times the atoms changed r²SCAN's binding by 0.025 eV (3%) on average, and by up to 0.08 eV (20%) for a charged dopant in GaAs. In 5, a longer line changed it by 0.016 eV (1%) on average. In 29 random cases, two searches from different seeds, one twice as wide and neither with exchanges of atoms, gave main values within 0.05 eV in 25. For a vacancy and an interstitial in SiC they differed by 0.6 and 0.7 eV (19 and 66%). In 6 cases the energy at some charge differed by over 0.1 eV, so the other charges and the levels are less sure. On 67 bindings in 14 semiconductors, r²SCAN in VASP differed by 0.024 eV (2%) on average, and at most by 0.18 eV (43%), for Cu in InP. That leaves out five in which VASP ended in another spin state, and those in which it gave no value. In 58 tests of r²SCAN, PBEsol and RPBE on small cells, these settings gave forces within 0.5% of those at 600 eV with the default cores.", "doubts": ["Some of these results are doubtful; see the notes after them."], "charge": {"at_the_core": 0, "in_the_perfect_crystal": 0}, "binding_energy_eV": {"r²SCAN": 1.06, "HSE06": 1.17, "dielectric-dependent r²SCAN hybrid": 1.06}, "agreement": "All find attraction. They span 0.11 eV, or 10% of their mean size.", "by_charge": {"+2": {"r²SCAN at the core": "leaves holes in a band", "r²SCAN in the perfect crystal": "9 Si at 2.39–2.85 Å, 0.0 μB, and metastable, as freeing carriers to a band gains 1.03 eV"}, "+1": {"r²SCAN at the core": "5 Si at 2.34–2.70 Å, 1.0 μB, but not stable while the clean core is neutral, so the core itself may hold these carriers", "r²SCAN in the perfect crystal": "9 Si at 2.39–2.87 Å, 1.0 μB, and metastable, as freeing carriers to a band gains 0.83 eV"}, "0": {"r²SCAN at the core": "5 Si at 2.30–2.67 Å, 0.0 μB", "r²SCAN in the perfect crystal": "4 Si at 2.45 Å, 2.0 μB", "binding_eV": {"r²SCAN": 1.06, "HSE06": 1.17}}, "−1": {"r²SCAN at the core": "5 Si at 2.31–2.68 Å, 1.0 μB", "r²SCAN in the perfect crystal": "4 Si at 2.41–2.42 Å, 1.0 μB", "binding_eV": {"r²SCAN": 1.5, "HSE06": 1.63}}, "−2": {"r²SCAN at the core": "6 Si at 2.32–2.80 Å, 0.0 μB, but not stable while the clean core is neutral, so the core itself may hold these carriers", "r²SCAN in the perfect crystal": "4 Si at 2.38–2.39 Å, 0.0 μB, and metastable, as freeing carriers to a band gains 0.28 eV"}}, "charge_levels": {"about": "Transitions between the charges that count, in eV above the perfect crystal's valence edge, so with no shallow, hydrogen-like ones. HSE06 has only the charges that r²SCAN makes stable, or nearly so, in or near its gap, at the core or in the crystal. The core's are given only within the window in which the clean core stays neutral, as judged by the clean array's bands and by opening a bond to trap two carriers.", "r²SCAN": {"crystal's_gap": 0.77, "in_the_perfect_crystal": "none found", "window": [0.08, 0.59], "at_the_core": {"0/−1": 0.38}, "binding_eV_with_the_Fermi_level_at_the_window's_ends": [1.06, 1.27]}, "HSE06": {"crystal's_gap": 1.15, "in_the_perfect_crystal": {"0/−1": 1.12}, "window": [0.1, 0.98], "at_the_core": {"0/−1": 0.66}, "binding_eV_with_the_Fermi_level_at_the_window's_ends": [1.17, 1.49]}}, "by_place": {"about": "r²SCAN's binding at each unlike place that it relaxed, with the charge 0 there and in the perfect crystal. ", "columns": ["x from the core's middle (Å)", "y", "the clean site's volume (% over the crystal's)", "nearest atoms", "binding (eV)"], "rows": [[-1.6, 0.4, 1.1, "5 Si at 2.30–2.67 Å, with 0 μB, for 2 in the crystal", 1.06], [-0.4, -0.4, 0.0, "6 Si at 2.48–2.78 Å", 1.06], [0.6, 0.6, -1.2, "9 Si at 2.46–3.06 Å, with 0 μB, for 2 in the crystal", 0.92], [0.4, -1.0, -1.2, "7 Si at 2.39–2.82 Å, with 0 μB, for 2 in the crystal", 0.91], [0.6, 3.4, 6.3, "4 Si at 2.45–2.53 Å", 0.28], [-8.3, 9.9, 0.0, "4 Si at 2.44–2.45 Å", 0.01, "between the dislocations"], [-0.3, -3.1, -6.1, "6 Si at 2.32–2.82 Å, with 0 μB, for 2 in the crystal", -0.29]]}, "structures_in_r²SCAN": {"about": "Of the main states. Atoms are given in Å from the guest, with z along the line, and at the core y normal to {111}. The crystal's nearest neighbours are 2.36 Å apart. A Löwdin charge depends on its basis, and suits only a comparison of the two places.", "clean_core": {"period_ang": 3.85, "in_7.70_ang_of_line": {"rings_of_3_4_5_or_7_atoms": {"5": 2, "7": 6}, "atoms_without_their_four_usual_neighbours": {}}, "shortest_and_longest_bonds_ang": {"Si–Si": [2.31, 2.45]}, "least_and_greatest_bond_angle_deg": [97, 134]}, "at_the_core": {"ang_from_the_core's_middle": 1.6, "side": "level with its middle", "clean_site's_Voronoi_volume_percent_over_the_crystal's": 1.1, "clean_site's_neighbours": {"Si": 4}, "electron's_potential_energy_at_the_clean_site_over_the_far_atoms'_eV": -0.16, "nearest_atoms": "5 Si at 2.30–2.67 Å", "ang_off_its_site": 0.47, "host_atoms_that_moved_over_0.3_bonds": 0, "Lowdin_charge_e": 0.28, "moment_added_to_the_cell_muB": 0.0, "atoms": ["Mo 0.00 0.00 0.00", "Si 0.11 -1.00 2.08", "Si 0.77 -0.93 -2.11", "Si -0.03 2.41 0.40", "Si -2.49 -0.77 0.27", "Si 2.47 -0.82 0.59", "Si 0.12 -3.15 -1.56", "Si -1.22 3.15 -1.56", "Si -0.43 0.02 -3.85", "Si 2.27 3.14 0.46", "Si 0.13 -3.31 2.32", "Si -3.70 0.06 -1.62", "Si 3.87 0.02 -1.18", "Si -0.68 0.03 4.04", "Si -1.25 3.20 2.29", "Si 1.12 -4.05 0.35", "Si -0.11 2.36 -3.52"]}, "in_the_perfect_crystal": {"nearest_atoms": "4 Si at 2.45 Å", "ang_off_its_site": 0.0, "host_atoms_that_moved_over_0.3_bonds": 0, "Lowdin_charge_e": 0.42, "moment_added_to_the_cell_muB": 2.0, "guest's_Hirshfeld_moment_muB": 1.62, "relaxation_volume_from_the_cell's_pressure_ang3": 5.9, "atoms": ["Mo 0.00 0.00 0.00", "Si 1.16 -0.82 -2.00", "Si 1.16 -0.82 2.00", "Si 0.00 2.45 0.00", "Si -2.31 -0.82 0.00", "Si -0.01 0.00 3.87", "Si -0.01 0.00 -3.87", "Si -1.12 3.16 1.94", "Si 2.24 3.16 0.00", "Si -3.35 0.00 1.94", "Si -1.12 3.16 -1.94", "Si -3.35 0.00 -1.94", "Si 3.36 0.00 1.93", "Si -2.23 -3.17 0.00", "Si 1.12 -3.17 1.93", "Si 3.36 0.00 -1.93", "Si 1.12 -3.17 -1.93"]}}, "notes_on_the_results": {"doubts": ["The main value in HSE06 and the dielectric-dependent r²SCAN hybrid is for another structure at the core, which was relaxed with 2 μB, while r²SCAN's has 0.", "With the guest replaced by Si again, the dislocation relaxed up to 0.42 eV below the clean cell in r²SCAN. In every method such a fall is taken off the binding of each state whose core has changed in that way, which the main one's hasn't. A state that is only about halfway there is unsure by the whole fall, and a level includes any difference between its two charges' falls."]}, "run_times": ["r²SCAN relaxation of the host alone in the dipole's cell, with a search for lower electronic states, in our DFT code (576 atoms): 340 s on 32 vCPUs (AMD EPYC).", "a search of a defect's sites and shapes, with the learned potential PET-MAD, 2 runs (576 atoms): 183 to 286 s each on 16 vCPUs (AMD EPYC, Intel Xeon).", "r²SCAN relaxation of the defect in the dipole's cell, with a search for lower electronic states, in our DFT code, 20 runs (576 atoms): 53 to 156 s each on one H100.", "relaxations with a learned potential, and not DFT, 10 runs (576 atoms): 3 to 13 s each on one shared H100.", "r²SCAN relaxation of the host after the guest has left, in the dipole's cell, with a search for lower electronic states, in our DFT code, 5 runs (576 atoms): 27 to 31 s each on one H100.", "HSE06 single point of the defect in the dipole's cell, with a search for lower electronic states, in our DFT code, 4 runs (576 atoms): 73 to 410 s each on one H100.", "HSE06 single point of the host alone in the dipole's cell, with a search for lower electronic states, in our DFT code (576 atoms): 47 s on one H200.", "r²SCAN relaxation of carriers that the clean core traps, in the dipole's cell, with a search for lower electronic states, in our DFT code, 2 runs (576 atoms): 328 to 1,663 s each on 32 vCPUs (AMD EPYC).", "dielectric-dependent r²SCAN hybrid single point of the defect in the dipole's cell, with a search for lower electronic states, in our DFT code, 3 runs (576 atoms): 87 to 497 s each on one H100.", "dielectric-dependent r²SCAN hybrid single point of the host alone in the dipole's cell, with a search for lower electronic states, in our DFT code (576 atoms): 59 s on one H200.", "r²SCAN relaxation of the host alone in the perfect supercell, with a search for lower electronic states, in our DFT code (576 atoms): 321 s on 32 vCPUs (AMD EPYC).", "r²SCAN relaxation of the defect in the perfect supercell, with a search for lower electronic states, in our DFT code, 11 runs (576 atoms): 45 to 140 s each on one H100.", "HSE06 single point of the defect in the perfect supercell, with a search for lower electronic states, in our DFT code, 3 runs (576 atoms): 148 to 466 s each on one H100.", "HSE06 single point of the host alone in the perfect supercell, with a search for lower electronic states, in our DFT code (576 atoms): 47 s on one H100.", "dielectric-dependent r²SCAN hybrid single point of the defect in the perfect supercell, with a search for lower electronic states, in our DFT code (576 atoms): 80 s on one H100.", "dielectric-dependent r²SCAN hybrid single point of the host alone in the perfect supercell, with a search for lower electronic states, in our DFT code (576 atoms): 56 s on one H200."]}